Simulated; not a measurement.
{"formula": "Y2NS", "space_group": "R3m", "property": "relaxed structure and formation energy", "method": {"name": "r²SCAN", "program": "dft", "known_error": "On compounds other than oxides and halides in our tests, it missed measured formation enthalpies by 0.06 eV per atom and volumes by 1.6% on average. Its competing phases and elements may have used any of our builds. Put on one zero, their energies agreed within 0.13 meV per atom in nine of ten, but about one magnetic run in fifty ended in another state."}, "notes": ["A learned potential took the relaxation's first steps, and DFT finished it. No distortion of lower symmetry was looked for, except any that an order of spins or orbitals brings, so the crystal may be unstable against one.", "The hull is built from a list of measured and predicted phases of these elements, in the same method. Most of those were relaxed by a learned potential and then loosely by DFT, which in a few left the potential's cell as it was.", "In our tests the cohesive energies of 22 transition metals missed by 0.4 eV per atom on average, and a compound carries its elements' errors in proportion.", "The states at the Fermi level are averaged over about 0.1 eV.", "A label such as Y1 counts that element's sites, in the structure's order.", "The formation energy is relative to hcp Y (ferromagnetic in r²SCAN, unlike the real metal; the moments lower that metal by about 40 meV per Y atom), N₂ molecules and orthorhombic S₈.", "r²SCAN can give a metal moments that are too large, or that the real one lacks, and can choose the wrong order."], "caution": "Some of these results are doubtful; see the notes after them.", "structure": {"cell": {"a": 3.601, "c": 19.24}, "sites": [["Y", "3a", 0, 0, 0], ["Y", "3a", 0, 0, 0.1965], ["N", "3a", 0, 0, 0.5917], ["S", "3a", 0, 0, 0.765]], "relaxed_in": "r²SCAN", "before_relaxation": {"source": "a calculated one from the Alexandria database", "space_group": "R3m", "cell": {"a": 3.603, "c": 19.323}, "sites": [["Y", "3a", 0, 0, 0], ["Y", "3a", 0, 0, 0.1962], ["N", "3a", 0, 0, 0.5941], ["S", "3a", 0, 0, 0.7648]]}}, "values": {"formation_energy_eV_per_atom": -2.046, "energy_above_hull_meV_per_atom": 67, "cohesive_energy_eV_per_atom": 6.04, "band_gap_eV": 0.0, "states_at_fermi_level_per_eV_per_atom": 0.26, "unenhanced_sommerfeld_coefficient_mJ_per_K2_per_mol_of_atoms": 0.61, "density_g_per_cm3": 5.16, "volume_Å3_per_atom": 18.0, "magnetic_order": "ferromagnetic", "kind_of_order_is_decided_in_this_method": false, "net_moment_μB_per_formula_unit": 0.67, "dimensions_of_bonding": 3, "is_polar": true, "nearest_neighbours_Å": {"Y–N": 2.4, "Y–S": 2.81}, "neighbours": {"Y1": "3 N at 2.53 Å, 3 S at 2.81 Å and 9 Y (3 at 3.36 and 6 at 3.60 Å) [YN₃S₃ trigonal prism]", "Y2": "3 N at 2.40 Å, 3 S at 2.81 Å and 9 Y (3 at 3.36 and 6 at 3.60 Å) [YN₃S₃ octahedron, angles 80 to 97°]", "N": "6 Y (3 at 2.40 and 3 at 2.53 Å)", "S": "6 Y at 2.81 Å"}, "lowest_mixture_of_other_formulas": [{"formula": "Y3N2S", "space_group": "P-3m1", "share_of_atoms": 0.75, "formation_energy_eV_per_atom": -2.062, "structure_is_from": "OQMD"}, {"formula": "YS", "space_group": "Fm-3m", "share_of_atoms": 0.25, "formation_energy_eV_per_atom": -2.264, "structure_is_from": "the Materials Project"}], "energy_above_that_mixture_meV_per_atom": 67}, "notes_on_the_results": {"notes": ["Through its 3 N and 3 S, each Y shares a face with 1 Y, edges with 9 Y, and corners with 9 Y (Y–N/S–Y 137 to 175°).", "Another structure of this formula, one from Alexandria in space group R-3m, lies 58 meV per atom below the crystal. That structure has a formation energy of −2.104 eV per atom and 17.7 Å³ per atom, and is listed with 4 atoms in its primitive cell. On its own mesh of k-points, that structure's gap is zero in r²SCAN.", "The magnetic order is undecided, since a rougher run with opposed spins, which are slight within the atomic spheres, ended near or below parallel spins and wasn't followed up.", "Its electrons could fill whole bands, but these overlap the next by at least 1.86 eV."]}, "run_times": {"relaxation_and_ground_state": ["The learned potential PET-MAD, first guess at the structure, which DFT may not use (4 atoms): 11 s on 4 vCPUs (AMD EPYC).", "r²SCAN single point, 8 runs: from 7 s (4 atoms, 500 k-points, light settings) to 39 s (8 atoms, 250 k-points, spin-polarised, light settings) on 4 vCPUs, summing to 2.2 min.", "r²SCAN relaxation, 2 runs (4 atoms, 578 k-points): 13 s (spin-polarised, 6 steps) and 18 s (5 steps) on 4 vCPUs.", "r²SCAN relaxation, 2 runs (4 atoms, 3,200 k-points): 16 s (spin-polarised, 6 steps) and 20 s (4 steps) on 16 vCPUs.", "r²SCAN single point with band energies (4 atoms, 3,200 k-points, bands at 300 k-points, spin-polarised): 25 s on 16 vCPUs (Intel Xeon).", "Together these used 28 vCPU-minutes."]}}